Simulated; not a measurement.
{"formula": "Ba4Ru3TaO12", "space_group": "R-3m", "property": "band gap and magnetic moments under pressure", "method": {"name": "r²SCAN, from cells of slightly less and more volume with the shape and atoms relaxed, at 0 K", "program": "dft", "known_error": "In our tests of r²SCAN on nine mostly stiff crystals without moments, the gap's dE/d ln V was on average 1.0 eV from the measured one and its dE/dP 7 meV per GPa, though a soft crystal's error per GPa can be many times that, and those tests say nothing of a magnet's slopes."}, "notes": ["The slopes leave out spin–orbit coupling, which can change them.", "The remaining notes are on the crystal's structure and ground state.", "The magnetic orders were compared without spin–orbit coupling, which is strong on Ru, and can change which is lowest.", "r²SCAN can choose the wrong magnetic order, or give one to a crystal that really has none."], "caution": "Some of these results are doubtful; see the notes after them.", "structure": {"cell": {"a": 5.77, "c": 28.692}, "sites": [["Ba", "6c", 0, 0, 0.2138], ["Ba", "6c", 0, 0, 0.371], ["Ru", "3a", 0, 0, 0], ["Ru", "6c", 0, 0, 0.0878], ["Ta", "3b", 0, 0, 0.5], ["O", "18h", 0.1561, 0.8439, 0.9558], ["O", "18h", 0.1636, 0.8364, 0.5393]], "relaxed_in": "r²SCAN", "starting_structure": "a guess, made by putting other elements into another crystal's structure, and relaxing or resizing it with learned potentials"}, "values": {"gap_slope_with_pressure_meV_per_GPa": -17.4, "gap_slope_with_log_volume_eV": 2.35, "least_direct_gap_slope_with_log_volume_eV": 1.79, "log_moment_slope_with_log_volume": 1.49, "hydrostatic_bulk_modulus_GPa": 135}, "ground_state": {"method": "r²SCAN", "program": "dft", "energy_above_hull_meV_per_atom": 0, "band_gap_eV": 0.18, "band_gap_with_spin_orbit_eV": 0.17, "magnetic_order": "antiferromagnetic"}, "notes_on_the_results": {"notes": ["With 1% less and more volume (steps of 0.01 in ln V), and the shape and atoms relaxed, in the same magnetic order, the pressure changes by +1.38 and −1.31 GPa, which is a bulk modulus of 135 GPa. Each 1% of volume changes a by 0.36% and c by 0.28%.", "The r²SCAN gap changes by −23 meV when squeezed and by +24 meV when stretched, so dE/d ln V is 2.35 eV and dE/dP is −17.4 meV per GPa.", "The least direct gap changes by −18 meV when squeezed and by +17 meV when stretched, so its dE/d ln V is 1.79 eV and its dE/dP is −13.3 meV per GPa.", "The integral of the spin density's size, which is 0.18 μB per atom, changes by −1.48% when squeezed and by +1.50% when stretched, so d ln m/d ln V is 1.49.", "Its elastic constants didn't settle whether the structure is mechanically stable, and these results are for it with its symmetry kept.", "The remaining notes are on the crystal's structure and ground state.", "In its magnetic order, a distortion strains the crystal by up to 0.6% and shifts atoms by up to 0.02 Å, which is averaged out in the structure that is given.", "The ground state's band edges weren't searched for again with spin–orbit coupling, so its gap with that may be too wide.", "Without a U, the gap in r²SCAN of a compound with moments on an open d shell can be several times too narrow."]}, "run_times": {"this_property": ["r²SCAN relaxation in a fixed cell, 7 runs (40 atoms, 80 k-points, spin-polarised): from 2.1 min (4 steps) to 5.1 min (9 steps) on 16 vCPUs (AMD EPYC), summing to 22 min.", "r²SCAN single point with band energies, 3 runs (40 atoms, 80 k-points, bands at 103 k-points, spin-polarised): 3.0 to 3.6 min each on 16 vCPUs (AMD EPYC), summing to 9.7 min.", "Together these used 8.5 vCPU-hours."]}}